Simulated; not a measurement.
{"series": "Ions by the loss of X from CF2X, in the gas", "what_changes": "the ligand X", "about": "These values are gathered from the members' own records, and the series may have further members that aren't given here. A pair of members is compared in the methods that have both. The methods disagree on it if two put it in opposite orders, each by more than any stated margin, and it's otherwise too close to tell if one is within that margin. Signs are counted likewise. A percentage is null where the mean size is within the margin. Agreement between methods doesn't show that they're right.", "quantities": [{"quantity": "the threshold at 0 K of dissociative attachment, with the electron on what is lost, in eV", "methods_and_checks": ["A threshold is the least energy that an electron has to bring for the parts at rest, with no barrier or resonance calculated, and a negative one means that the step gives out energy. Single points in PySCF, in a triple-zeta basis with diffuse functions (quadruple zeta for CCSD(T)), on ωB97X-D3(BJ) structures, with a shared spin–orbit shift and, unless the value is vertical, zero-point energy. A member may never have been made. Each ion has the lowest form that any start reached. Other isomers weren't searched for, and may lie lower. Thresholds of attachment aren't checked against measurements."], "members": [{"member": "e⁻ + CHF2 → CF2 + H⁻ (X = H)", "ωB97M-V": 1.85, "PBE0-D3(BJ)": 2.31, "r²SCAN-D4": 2.28, "B2GP-PLYP-D3(BJ)": 2.27, "CCSD(T)": 1.94}, {"member": "e⁻ + CF3 → CF2 + F⁻ (X = F)", "ωB97M-V": 0.2, "PBE0-D3(BJ)": 0.64, "r²SCAN-D4": 0.69, "B2GP-PLYP-D3(BJ)": 0.31, "CCSD(T)": 0.2}, {"member": "e⁻ + CF2Cl → CF2 + Cl⁻ (X = Cl)", "ωB97M-V": -1.57, "PBE0-D3(BJ)": -1.13, "r²SCAN-D4": -1.11, "B2GP-PLYP-D3(BJ)": -1.41, "CCSD(T)": -1.55}, {"member": "e⁻ + CF2Br → CF2 + Br⁻ (X = Br)", "ωB97M-V": -1.96, "PBE0-D3(BJ)": -1.53, "r²SCAN-D4": -1.5, "B2GP-PLYP-D3(BJ)": -1.8, "CCSD(T)": -1.95}, {"member": "e⁻ + CF2I → CF2 + I⁻ (X = I)", "ωB97M-V": -2.3, "PBE0-D3(BJ)": -1.87, "r²SCAN-D4": -1.83, "B2GP-PLYP-D3(BJ)": -2.09, "CCSD(T)": -2.27}], "agreement": {"margin": 0.05, "all methods": {"on_each_member's_sign": {"agree": 5, "disagree": 0}, "on_each_pair's_order": {"agree": 10, "disagree": 0}}, "PBE0-D3(BJ) against ωB97M-V": {"on_each_member's_sign": {"agree": 5, "disagree": 0}, "on_each_pair's_order": {"agree": 10, "disagree": 0}, "mean_difference": 0.44, "mean_absolute_difference_as_percent_of_the_mean_size": 27.9, "mean_absolute_difference_in_changes_between_members_as_percent_of_their_mean_size": 0.7}, "r²SCAN-D4 against ωB97M-V": {"on_each_member's_sign": {"agree": 5, "disagree": 0}, "on_each_pair's_order": {"agree": 10, "disagree": 0}, "mean_difference": 0.462, "mean_absolute_difference_as_percent_of_the_mean_size": 29.3, "mean_absolute_difference_in_changes_between_members_as_percent_of_their_mean_size": 1.2}, "B2GP-PLYP-D3(BJ) against ωB97M-V": {"on_each_member's_sign": {"agree": 5, "disagree": 0}, "on_each_pair's_order": {"agree": 10, "disagree": 0}, "mean_difference": 0.212, "mean_absolute_difference_as_percent_of_the_mean_size": 13.5, "mean_absolute_difference_in_changes_between_members_as_percent_of_their_mean_size": 6.4}, "CCSD(T) against ωB97M-V": {"on_each_member's_sign": {"agree": 5, "disagree": 0}, "on_each_pair's_order": {"agree": 10, "disagree": 0}, "mean_difference": 0.03, "mean_absolute_difference_as_percent_of_the_mean_size": 1.9, "mean_absolute_difference_in_changes_between_members_as_percent_of_their_mean_size": 1.9}}}, {"quantity": "the threshold at 0 K of dissociative ionisation, in eV", "methods_and_checks": ["A threshold is the least energy that an electron has to bring for the parts at rest, with no barrier or resonance calculated, and a negative one means that the step gives out energy. Single points in PySCF, in a triple-zeta basis with diffuse functions (quadruple zeta for CCSD(T)), on ωB97X-D3(BJ) structures, with a shared spin–orbit shift and, unless the value is vertical, zero-point energy. A member may never have been made. Each ion has the lowest form that any start reached. Other isomers weren't searched for, and may lie lower. The check that follows covers only the members that are marked as within it. On 16 measured thresholds of dissociative ionisation (of halomethanes, three hydrides and three carbonyls), ωB97M-V is off by a mean of 0.25 eV (2.1%), which passes the limit of 3% that was set beforehand, as do its trends."], "members": [{"member": "e⁻ + CHF2 → CF2⁺ + H + 2 e⁻ (X = H)", "ωB97M-V": 14.01, "PBE0-D3(BJ)": 14.02, "r²SCAN-D4": 13.98, "B2GP-PLYP-D3(BJ)": 14.02, "CCSD(T)": 14.07}, {"member": "e⁻ + CF3 → CF2⁺ + F + 2 e⁻ (X = F)", "ωB97M-V": 14.93, "PBE0-D3(BJ)": 14.99, "r²SCAN-D4": 15.0, "B2GP-PLYP-D3(BJ)": 14.91, "CCSD(T)": 14.96}, {"member": "e⁻ + CF2Cl → CF2⁺ + Cl + 2 e⁻ (X = Cl)", "ωB97M-V": 13.41, "PBE0-D3(BJ)": 13.52, "r²SCAN-D4": 13.48, "B2GP-PLYP-D3(BJ)": 13.34, "CCSD(T)": 13.39}, {"member": "e⁻ + CF2Br → CF2⁺ + Br + 2 e⁻ (X = Br)", "ωB97M-V": 12.66, "PBE0-D3(BJ)": 12.85, "r²SCAN-D4": 12.85, "B2GP-PLYP-D3(BJ)": 12.68, "CCSD(T)": 12.71}, {"member": "e⁻ + CF2I → CF2⁺ + I + 2 e⁻ (X = I)", "ωB97M-V": 12.02, "PBE0-D3(BJ)": 12.23, "r²SCAN-D4": 12.2, "B2GP-PLYP-D3(BJ)": 12.07, "CCSD(T)": 12.08}], "agreement": {"margin": 0.05, "all methods": {"on_each_member's_sign": {"agree": 5, "disagree": 0}, "on_each_pair's_order": {"agree": 10, "disagree": 0}}, "PBE0-D3(BJ) against ωB97M-V": {"on_each_member's_sign": {"agree": 5, "disagree": 0}, "on_each_pair's_order": {"agree": 10, "disagree": 0}, "mean_difference": 0.116, "mean_absolute_difference_as_percent_of_the_mean_size": 0.9, "mean_absolute_difference_in_changes_between_members_as_percent_of_their_mean_size": 7.4}, "r²SCAN-D4 against ωB97M-V": {"on_each_member's_sign": {"agree": 5, "disagree": 0}, "on_each_pair's_order": {"agree": 10, "disagree": 0}, "mean_difference": 0.096, "mean_absolute_difference_as_percent_of_the_mean_size": 0.8, "mean_absolute_difference_in_changes_between_members_as_percent_of_their_mean_size": 7.7}, "B2GP-PLYP-D3(BJ) against ωB97M-V": {"on_each_member's_sign": {"agree": 5, "disagree": 0}, "on_each_pair's_order": {"agree": 10, "disagree": 0}, "mean_difference": -0.002, "mean_absolute_difference_as_percent_of_the_mean_size": 0.3, "mean_absolute_difference_in_changes_between_members_as_percent_of_their_mean_size": 3.9}, "CCSD(T) against ωB97M-V": {"on_each_member's_sign": {"agree": 5, "disagree": 0}, "on_each_pair's_order": {"agree": 10, "disagree": 0}, "mean_difference": 0.036, "mean_absolute_difference_as_percent_of_the_mean_size": 0.3, "mean_absolute_difference_in_changes_between_members_as_percent_of_their_mean_size": 2.6}}}, {"quantity": "the threshold at 0 K of dissociative attachment, with the electron on what remains, in eV", "methods_and_checks": ["A threshold is the least energy that an electron has to bring for the parts at rest, with no barrier or resonance calculated, and a negative one means that the step gives out energy. Single points in PySCF, in a triple-zeta basis with diffuse functions (quadruple zeta for CCSD(T)), on ωB97X-D3(BJ) structures, with a shared spin–orbit shift and, unless the value is vertical, zero-point energy. A member may never have been made. Each ion has the lowest form that any start reached. Other isomers weren't searched for, and may lie lower. Thresholds of attachment aren't checked against measurements."], "members": [{"member": "e⁻ + CHF2 → CF2⁻ + H (X = H)", "ωB97M-V": 2.46, "PBE0-D3(BJ)": 2.58, "r²SCAN-D4": 2.53, "B2GP-PLYP-D3(BJ)": 2.53, "CCSD(T)": 2.52}, {"member": "e⁻ + CF3 → CF2⁻ + F (X = F)", "ωB97M-V": 3.38, "PBE0-D3(BJ)": 3.54, "r²SCAN-D4": 3.54, "B2GP-PLYP-D3(BJ)": 3.42, "CCSD(T)": 3.41}, {"member": "e⁻ + CF2Cl → CF2⁻ + Cl (X = Cl)", "ωB97M-V": 1.86, "PBE0-D3(BJ)": 2.07, "r²SCAN-D4": 2.03, "B2GP-PLYP-D3(BJ)": 1.85, "CCSD(T)": 1.84}, {"member": "e⁻ + CF2Br → CF2⁻ + Br (X = Br)", "ωB97M-V": 1.11, "PBE0-D3(BJ)": 1.41, "r²SCAN-D4": 1.4, "B2GP-PLYP-D3(BJ)": 1.19, "CCSD(T)": 1.17}, {"member": "e⁻ + CF2I → CF2⁻ + I (X = I)", "ωB97M-V": 0.48, "PBE0-D3(BJ)": 0.78, "r²SCAN-D4": 0.75, "B2GP-PLYP-D3(BJ)": 0.58, "CCSD(T)": 0.53}], "agreement": {"margin": 0.05, "all methods": {"on_each_member's_sign": {"agree": 5, "disagree": 0}, "on_each_pair's_order": {"agree": 10, "disagree": 0}}, "PBE0-D3(BJ) against ωB97M-V": {"on_each_member's_sign": {"agree": 5, "disagree": 0}, "on_each_pair's_order": {"agree": 10, "disagree": 0}, "mean_difference": 0.218, "mean_absolute_difference_as_percent_of_the_mean_size": 11.7, "mean_absolute_difference_in_changes_between_members_as_percent_of_their_mean_size": 7.0}, "r²SCAN-D4 against ωB97M-V": {"on_each_member's_sign": {"agree": 5, "disagree": 0}, "on_each_pair's_order": {"agree": 10, "disagree": 0}, "mean_difference": 0.192, "mean_absolute_difference_as_percent_of_the_mean_size": 10.3, "mean_absolute_difference_in_changes_between_members_as_percent_of_their_mean_size": 7.7}, "B2GP-PLYP-D3(BJ) against ωB97M-V": {"on_each_member's_sign": {"agree": 5, "disagree": 0}, "on_each_pair's_order": {"agree": 10, "disagree": 0}, "mean_difference": 0.056, "mean_absolute_difference_as_percent_of_the_mean_size": 3.2, "mean_absolute_difference_in_changes_between_members_as_percent_of_their_mean_size": 3.6}, "CCSD(T) against ωB97M-V": {"on_each_member's_sign": {"agree": 5, "disagree": 0}, "on_each_pair's_order": {"agree": 10, "disagree": 0}, "mean_difference": 0.036, "mean_absolute_difference_as_percent_of_the_mean_size": 2.4, "mean_absolute_difference_in_changes_between_members_as_percent_of_their_mean_size": 2.7}}}]}